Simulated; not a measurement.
{"material": "amorphous SiO₂/largely crystalline HfO₂ with an oxide layer of 75% P and 25% Nd", "family": "dipole layers between amorphous silica and largely crystalline hafnia", "design": {"dopant": "P", "codopant": "Nd", "share": 25}, "added_cations_1e14_per_cm2": {"Nd": 1.81, "P": 5.44}, "method": "Learned potentials made this structure. NEP89 quenched the two films, and PET-MAD relaxed them, and then, with every mass set to 25 u, melted the middle of the stack at 5000 K, held it at 3200 K for 4.5 ps, cooled it to 1400 K in 9 ps and then to 100 K, and relaxed it. r²SCAN in our DFT code at 500 eV (PAW, Γ point, dipole correction) then relaxed it for up to 12 steps, towards 0.12 eV/Å. Atoms tagged 0 stayed where the potentials put them, and those tagged 2 moved as one body. The undoped stacks' and crystalline oxides' values were calculated beforehand in our DFT code, with the same PAW files. A threshold shift is the vacuum step of a blank, which is the same stack with a layer of HfO₂, less this stack's. The learned potential is poor for open 4f shells, so it melted La in place of Nd, and only the DFT relaxation tells the two apart. There Nd is trivalent, with its 4f electrons held in the core, so their levels are left out of the gap. In trials with P alone, no chain of bonds joined the silica to the hafnia in 3 of 16 cells. The shift of such a cell is that of two separate faces with the oxide between them, and not of a bonded gate stack.", "check_against_measurements": "This method missed its check: for six elements, differences between mean shifts were 0.32 V off, where 0.25 was allowed and predicting no change gives 0.44. That supports a large change's direction, and not its size. The other quantities are unchecked. No measured shift was compared for Nd. No measured shift was compared for P.", "limits": "There is no silicon channel, gate metal or fixed charge, and the layer was put at the interface by hand. The potentials have no explicit long-range electrostatics. PET-MAD's energies favour large dipoles more than r²SCAN's do, so it probably exaggerates differences between layers. The slab's free faces can set its gap. The melt's height is fixed by an assumed volume for each oxide, which the added thickness mostly repeats.", "note": "This is one small glass. Its step scatters from glass to glass by 0.6 to 1.2 V, depending on the layer, so only the mean of many is a prediction. A state's shares are as our DFT code divides it among the atoms, and another division would give other shares.", "caution": "Some of these results are doubtful; see the notes after them.", "zero_of_the_shifts": "The blank only adds HfO₂ to HfO₂, which should shift nothing, yet its vacuum step lies 0.26 ± 0.05 V from that of the stack with no layer, for an unknown cause. So the zero of these shifts is unsure by about that much, and those from the blank were mostly more negative than the measured ones.", "threshold_shift_of_all_cells_V": {"mean": -0.706, "standard_error": 0.099, "cells": 126, "mean_from_the_stack_with_no_layer": -0.432}, "r2SCAN": {"vacuum_step_hafnia_less_silica_eV": -1.498, "slab_gap_eV": 3.932, "highest_filled_state_shares": {"O": 0.93, "Si": 0.01, "Hf": 0.03, "P": 0.0, "Nd": 0.02}, "lowest_empty_state_shares": {"O": 0.46, "Si": 0.0, "Hf": 0.54, "P": 0.0, "Nd": 0.0}, "threshold_shift_V": -0.278, "largest_force_left_eV_per_angstrom": 0.078, "dopants": {"Nd": {"effective_coordination_number": 5.29, "oxygen_bond_angstrom": 2.392, "share_of_its_oxygens_on_Si": 0.25, "share_of_its_oxygens_on_Hf": 0.42}, "P": {"effective_coordination_number": 3.86, "oxygen_bond_angstrom": 1.535, "share_of_its_oxygens_on_Si": 0.19, "share_of_its_oxygens_on_Hf": 0.43}}, "Si_O_Si_bridges": 44, "oxygens_on_one_Si": 8, "O_O_bonds": 0}, "structure_from_the_learned_potentials": {"cell_angstrom": [10.5, 10.5, 31.0], "elements": "O O Si O Si Si Si O O O O Si O O O O O O O Si O Si O Si O Si Si O O Si O Si O O O O O Si O O Si O Si Si O O Si O O O O Si Si O O O Si O Si O O O O O O O O Si O Si Si O O O O O Hf O O Hf Hf Hf O O Hf O O O O O Hf O O Hf Hf Hf Hf O O O O O Hf O Hf O O O Hf O O O O O O O Hf Hf Hf Hf Hf O Hf Hf O O O O O O Hf O O Hf O O O Hf O O Hf O O O P O O P P O O Nd Nd O O O O O O O O O O O O P P O O P", "tags": "10101110010010010110101010010010010000111011101000000100111001110110001011212111111121122221121212111121122121122222111111212111111121111221111111111111111111111111111111", "positions_angstrom": [[3.443, 0.876, 10.047], [4.858, 1.587, 7.886], [5.159, 7.054, 9.754], [4.294, 5.002, 6.965], [1.037, 1.904, 12.523], [3.075, 10.302, 11.245], [0.689, 6.839, 13.507], [9.667, 4.363, 6.369], [8.791, 8.791, 8.512], [1.217, 1.92, 14.14], [9.619, 6.216, 8.032], [8.195, 3.984, 6.99], [4.243, 6.886, 11.129], [8.882, 0.385, 5.418], [7.023, 5.058, 6.634], [7.94, 3.286, 11.237], [2.601, 3.229, 6.153], [1.47, 3.382, 11.916], [5.747, 5.391, 13.659], [2.325, 1.642, 6.254], [1.812, 5.946, 10.717], [7.65, 1.052, 6.264], [2.382, 8.798, 10.778], [9.894, 7.629, 8.769], [7.594, 8.984, 14.284], [5.708, 5.776, 7.221], [1.197, 8.036, 6.493], [7.964, 7.363, 12.408], [0.794, 8.129, 8.09], [0.125, 5.529, 6.938], [4.301, 9.863, 12.163], [8.999, 10.402, 8.518], [2.305, 1.253, 7.857], [2.16, 7.239, 12.91], [0.942, 1.291, 5.511], [7.701, 0.554, 7.816], [5.988, 5.991, 8.809], [3.509, 1.893, 8.764], [9.024, 9.727, 12.147], [6.518, 7.835, 10.349], [2.618, 7.271, 11.313], [0.524, 9.231, 5.64], [8.705, 8.593, 13.257], [1.7, 1.154, 15.475], [0.148, 5.567, 12.656], [8.339, 3.732, 8.586], [0.825, 4.794, 11.388], [3.242, 3.494, 8.773], [4.696, 9.592, 7.33], [5.389, 7.23, 6.56], [7.774, 2.646, 6.211], [4.857, 0.524, 6.628], [4.173, 8.086, 7.237], [7.8, 5.591, 10.45], [3.883, 7.493, 8.731], [3.593, 0.827, 5.645], [8.586, 4.256, 10.087], [0.522, 0.874, 16.522], [7.965, 7.125, 10.822], [1.544, 5.079, 7.598], [6.196, 0.616, 5.73], [9.952, 1.698, 12.205], [5.212, 3.486, 19.464], [9.522, 7.441, 10.345], [0.556, 6.672, 5.872], [9.146, 0.572, 9.971], [10.174, 4.374, 10.33], [10.387, 0.167, 5.998], [2.803, 8.039, 6.377], [2.924, 4.26, 7.368], [8.88, 0.685, 11.557], [10.269, 0.291, 7.608], [9.337, 1.792, 18.821], [8.519, 0.757, 22.702], [6.134, 4.468, 23.759], [4.107, 10.25, 18.376], [1.86, 6.214, 24.735], [5.036, 6.233, 22.325], [3.066, 4.538, 21.054], [8.814, 4.595, 20.785], [3.85, 4.786, 19.081], [9.914, 10.339, 17.824], [3.904, 4.376, 16.993], [8.653, 8.012, 22.715], [9.545, 0.965, 24.513], [2.703, 2.896, 19.086], [0.369, 4.116, 21.059], [6.133, 0.967, 23.766], [8.331, 2.715, 24.86], [3.189, 7.966, 24.697], [7.022, 6.22, 23.14], [6.951, 8.887, 21.123], [9.955, 6.276, 20.158], [1.86, 9.711, 24.739], [4.132, 7.988, 22.869], [7.023, 2.716, 23.141], [1.866, 2.697, 20.894], [8.329, 6.21, 24.856], [7.603, 6.158, 21.241], [7.943, 2.739, 21.19], [3.67, 8.548, 20.733], [0.825, 8.08, 21.232], [9.547, 4.466, 24.5], [10.017, 8.453, 17.331], [4.504, 1.661, 19.161], [3.185, 0.963, 24.686], [0.108, 2.707, 23.797], [2.282, 6.325, 19.421], [7.023, 9.717, 23.144], [8.529, 4.505, 22.816], [2.533, 6.321, 22.827], [8.328, 9.711, 24.866], [0.107, 6.213, 23.8], [0.107, 9.711, 23.808], [6.132, 7.967, 23.767], [0.82, 4.46, 25.573], [4.146, 4.488, 22.873], [4.142, 0.998, 22.878], [1.131, 7.602, 18.113], [9.133, 1.11, 20.657], [5.43, 9.354, 19.862], [5.748, 0.688, 20.361], [9.545, 7.966, 24.509], [8.696, 7.893, 20.598], [3.187, 4.467, 24.685], [7.297, 1.109, 11.883], [0.597, 1.055, 21.044], [2.576, 9.749, 22.856], [9.124, 9.777, 19.831], [7.72, 4.684, 19.068], [1.324, 6.083, 21.105], [5.042, 9.75, 22.498], [0.82, 0.966, 25.582], [3.858, 9.364, 16.371], [6.697, 3.458, 15.149], [4.561, 8.029, 15.212], [2.596, 2.716, 22.849], [1.859, 2.712, 24.733], [0.818, 7.96, 25.58], [3.219, 1.031, 20.898], [1.926, 9.688, 20.79], [1.194, 9.602, 18.923], [2.61, 7.995, 17.066], [5.084, 2.754, 22.34], [6.645, 0.218, 17.132], [10.2, 8.083, 13.614], [10.044, 4.133, 15.81], [3.298, 3.661, 15.827], [6.619, 2.478, 11.503], [5.699, 10.394, 15.994], [2.626, 10.385, 15.233], [5.549, 8.23, 13.344], [8.046, 3.259, 17.052], [2.032, 4.427, 15.328], [1.859, 0.639, 11.979], [5.48, 6.09, 18.881], [8.124, 0.474, 16.751], [2.814, 2.253, 16.192], [0.89, 5.578, 17.362], [6.159, 1.594, 17.739], [0.678, 6.351, 15.065], [5.656, 2.518, 10.415], [4.238, 3.556, 14.59], [7.095, 5.564, 16.96], [5.947, 2.972, 12.862], [5.781, 3.985, 14.089], [6.966, 5.956, 18.408], [6.626, 9.586, 18.182], [7.684, 7.228, 18.876], [0.679, 5.09, 15.955]]}, "structure_after_r2SCAN": {"cell_angstrom": [10.5, 10.5, 31.0], "elements": "O O Si O Si Si Si O O O O Si O O O O O O O Si O Si O Si O Si Si O O Si O Si O O O O O Si O O Si O Si Si O O Si O O O O Si Si O O O Si O Si O O O O O O O O Si O Si Si O O O O O Hf O O Hf Hf Hf O O Hf O O O O O Hf O O Hf Hf Hf Hf O O O O O Hf O Hf O O O Hf O O O O O O O Hf Hf Hf Hf Hf O Hf Hf O O O O O O Hf O O Hf O O O Hf O O Hf O O O P O O P P O O Nd Nd O O O O O O O O O O O O P P O O P", "tags": "10101110010010010110101010010010010000111011101000000100111001110110001011212111111121122221121212111121122121122222111111212111111121111221111111111111111111111111111111", "positions_angstrom": [[3.504, 0.896, 10.045], [4.858, 1.587, 7.886], [5.181, 7.068, 9.746], [4.294, 5.002, 6.965], [1.262, 1.976, 12.541], [3.22, 10.313, 11.257], [0.784, 6.858, 13.506], [9.667, 4.363, 6.369], [8.791, 8.791, 8.512], [1.529, 2.146, 14.143], [9.619, 6.216, 8.032], [8.195, 3.984, 6.99], [4.301, 6.905, 11.135], [8.882, 0.385, 5.418], [7.023, 5.058, 6.634], [8.158, 3.269, 11.231], [2.601, 3.229, 6.153], [1.614, 3.427, 11.828], [6.124, 5.591, 13.586], [2.325, 1.642, 6.254], [1.876, 6.013, 10.696], [7.65, 1.052, 6.264], [2.454, 8.849, 10.791], [9.894, 7.629, 8.769], [7.674, 9.103, 14.159], [5.708, 5.776, 7.221], [1.197, 8.036, 6.493], [8.034, 7.41, 12.372], [0.794, 8.129, 8.09], [0.125, 5.529, 6.938], [4.485, 9.801, 12.072], [8.999, 10.402, 8.518], [2.305, 1.253, 7.857], [2.247, 7.274, 12.907], [0.942, 1.291, 5.511], [7.701, 0.554, 7.816], [5.988, 5.991, 8.809], [3.509, 1.893, 8.764], [9.232, 9.723, 12.073], [6.558, 7.828, 10.331], [2.684, 7.321, 11.314], [0.524, 9.231, 5.64], [8.812, 8.642, 13.195], [2.136, 1.464, 15.485], [0.272, 5.559, 12.675], [8.339, 3.732, 8.586], [0.924, 4.834, 11.358], [3.242, 3.494, 8.773], [4.696, 9.592, 7.33], [5.389, 7.23, 6.56], [7.774, 2.646, 6.211], [4.857, 0.524, 6.628], [4.173, 8.086, 7.237], [7.837, 5.576, 10.458], [3.883, 7.493, 8.731], [3.593, 0.827, 5.645], [8.679, 4.277, 10.064], [1.014, 1.151, 16.57], [8.003, 7.117, 10.802], [1.544, 5.079, 7.598], [6.196, 0.616, 5.73], [10.187, 1.68, 12.221], [5.792, 3.845, 19.424], [9.562, 7.431, 10.34], [0.556, 6.672, 5.872], [9.189, 0.613, 9.956], [10.267, 4.45, 10.286], [10.387, 0.167, 5.998], [2.803, 8.039, 6.377], [2.924, 4.26, 7.368], [9.072, 0.712, 11.567], [10.269, 0.291, 7.608], [9.823, 2.18, 18.873], [9.083, 1.127, 22.749], [6.702, 4.843, 23.805], [4.68, 10.617, 18.447], [2.427, 6.589, 24.782], [5.611, 6.61, 22.372], [3.665, 4.901, 21.094], [9.39, 4.972, 20.831], [4.419, 5.142, 19.11], [10.418, 10.661, 17.88], [4.355, 4.692, 17.029], [9.221, 8.378, 22.761], [10.112, 1.34, 24.56], [3.267, 3.26, 19.145], [0.946, 4.494, 21.127], [6.7, 1.342, 23.812], [8.898, 3.09, 24.907], [3.757, 8.341, 24.744], [7.59, 6.595, 23.187], [7.521, 9.262, 21.178], [10.528, 6.651, 20.218], [2.427, 10.086, 24.786], [4.702, 8.364, 22.923], [7.59, 3.091, 23.188], [2.432, 3.076, 20.954], [8.896, 6.585, 24.902], [8.169, 6.522, 21.286], [8.508, 3.121, 21.259], [4.223, 8.924, 20.792], [1.402, 8.449, 21.277], [10.114, 4.841, 24.547], [10.557, 8.792, 17.394], [5.049, 2.012, 19.213], [3.753, 1.338, 24.733], [0.676, 3.082, 23.844], [2.836, 6.675, 19.468], [7.59, 10.092, 23.19], [9.1, 4.886, 22.865], [3.11, 6.685, 22.879], [8.896, 10.086, 24.913], [0.675, 6.588, 23.846], [0.674, 10.086, 23.855], [6.7, 8.342, 23.814], [1.387, 4.836, 25.62], [4.718, 4.864, 22.926], [4.712, 1.371, 22.925], [1.684, 7.972, 18.197], [9.686, 1.492, 20.697], [5.984, 9.72, 19.924], [6.288, 1.057, 20.429], [10.112, 8.341, 24.556], [9.263, 8.263, 20.645], [3.755, 4.842, 24.732], [7.526, 1.152, 12.023], [1.155, 1.442, 21.086], [3.138, 10.129, 22.906], [9.676, 10.151, 19.898], [8.297, 5.041, 19.106], [1.904, 6.453, 21.159], [5.607, 10.121, 22.55], [1.387, 1.341, 25.629], [4.39, 9.718, 16.355], [7.097, 3.809, 15.237], [4.912, 8.352, 15.18], [3.167, 3.094, 22.903], [2.426, 3.088, 24.78], [1.386, 8.335, 25.627], [3.78, 1.41, 20.956], [2.485, 10.076, 20.843], [1.726, 9.97, 18.994], [3.183, 8.393, 17.204], [5.656, 3.13, 22.384], [7.195, 0.556, 17.196], [10.26, 8.068, 13.597], [10.552, 4.274, 16.129], [3.706, 4.0, 15.875], [6.842, 2.508, 11.625], [6.236, 10.701, 16.086], [3.134, 10.75, 15.245], [5.741, 8.202, 13.228], [8.469, 3.596, 17.148], [2.458, 4.796, 15.378], [2.102, 0.687, 12.089], [6.056, 6.449, 18.912], [8.66, 0.818, 16.777], [3.184, 2.605, 16.22], [1.409, 5.971, 17.407], [6.718, 1.941, 17.784], [0.824, 6.475, 15.086], [5.794, 2.5, 10.621], [4.631, 3.859, 14.638], [7.664, 5.912, 16.999], [6.331, 3.111, 13.006], [6.177, 4.221, 14.138], [7.543, 6.312, 18.444], [7.221, 9.957, 18.277], [8.263, 7.576, 18.921], [1.091, 5.344, 16.084]]}, "notes_on_the_results": {"known_limit": "Where our DFT code holds a lanthanide's 4f shell in the core, it uses pslibrary's PAW files with an added f projector. That projector was set by agreement with VASP, so a repeat in VASP isn't wholly independent. "}, "run_times": ["melt and quench of 2 cells with the learned potential PET-MAD, 64 runs (170 atoms): 2,519 to 5,143 s each on 4 vCPUs (AMD EPYC, Intel Xeon).", "r²SCAN relaxation in our DFT code, 127 runs (170 atoms): 147 to 1,183 s each on 16 vCPUs (AMD EPYC, Intel Xeon).", "HSE06 single point in our DFT code, 4 runs (170 atoms): 701 to 963 s each on 16 vCPUs (Intel Xeon).", "r²SCAN relaxation in our DFT code (170 atoms): 905 s on 16 vCPUs (Intel Xeon)."]}